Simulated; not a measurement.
{"formula": "Ra2ScTaO6", "space_group": "Fm-3m", "property": "refractive index and optical absorption", "method": {"name": "r²SCAN by independent particles, moved to HSE06's gap, without excitons, local fields, phonons or spin–orbit coupling", "program": "dft", "known_error": "In our tests on 54 crystals with direct gaps over 1.2 eV, it missed the refractive index measured below the gap by 3% on average, while Abbe numbers were about a quarter too high, and absorption near the edge was often only half the measured."}, "notes": ["The onsets share the error of HSE06's gap. In our tests on 35 oxides of early transition metals to which it gave over 4 eV, HSE06's gap was always wider than the measured one, mostly an edge of absorption, by 1.0 eV on average.", "The remaining notes are on the crystal's structure and ground state.", "Nearly all the compounds of Ra from which the hull is built are copies of like elements' compounds, so a missing competing phase is likelier than usual.", "In a wide-gap oxide of Ti, V, Nb, Ta, Mo or W, the gap in r²SCAN is typically 0 to 15% below the measured edge of absorption, by our tests.", "With spin–orbit coupling a gap in r²SCAN is usually too narrow, so it needn't be nearer the real one than the gap without."], "caution": "Some of these results are doubtful; see the notes after them.", "structure": {"cell": {"a": 8.333}, "sites": [["Ra", "8c", 0.25, 0.25, 0.25], ["Sc", "4a", 0, 0, 0], ["Ta", "4b", 0.5, 0.5, 0.5], ["O", "24e", 0.2585, 0, 0]], "relaxed_in": "r²SCAN", "starting_structure": "a guess, made by putting other elements into another crystal's structure, with its cell estimated from like compounds, by learned potentials and a fit to DFT's volumes"}, "values": {"refractive_index_at_long_wavelengths": 2.08, "electronic_permittivity": 4.33, "refractive_index_at_589_nm": 2.13, "abbe_number": 34, "onset_of_direct_absorption_at_1_per_μm_eV": 4.78, "onset_above_band_gap_eV": 0.09, "onset_of_direct_absorption_at_10_per_μm_eV": 5.21, "direct_absorption_at_589_nm_per_μm": 0, "efficiency_of_an_ideal_solar_cell_0.5_μm_thick_by_direct_absorption_percent": 0.0}, "ground_state": {"method": "r²SCAN", "program": "dft", "energy_above_hull_meV_per_atom": 0, "magnetic_order": "none"}, "notes_on_the_results": {"notes": ["Every transition is moved up by 1.07 eV, which makes the least direct gap 4.70 eV, as in HSE06. That is also its band gap.", "The transition across r²SCAN's least direct gap, at Γ, is forbidden or nearly so: its Kane energy 2|p|²/m is under 0.01 eV. The first transition at that point whose mean Kane energy is 1 eV or more lies 0.08 eV higher.", "Up to 12 eV, the mean ε₂, smoothed by 0.1 eV, has peaks of 6.4 at 7.3 eV and 6.4 at 10.3 eV.", "Spin–orbit coupling, which is left out, narrows the least direct gap by 0.15 eV, and may move the onsets by as much."]}, "run_times": {"this_property": ["HSE06 single point (10 atoms, 4×4×4 k-mesh): 19 s on 16 vCPUs (Intel Xeon).", "r²SCAN single point with independent-particle optics, 2 runs (10 atoms, 5×5×5 k-mesh): 9 s (1 k-point for the optics, 39 empty bands) and 1.7 min (52 empty bands, k·p interpolation between the k-points) on 4 vCPUs (Intel Xeon).", "Together these used 12 vCPU-minutes."]}}